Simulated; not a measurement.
{"formula": "Fr3LiIrO4", "space_group": "C2/c", "property": "electric field gradients and quadrupole couplings", "method": {"name": "r²SCAN", "program": "dft", "known_error": "These runs use the DFT code's usual PAW data, as the ground state did."}, "notes": ["The gradients are for atoms at rest. Vzz is the tensor's principal value of largest size. A coupling is the size of eQVzz/h, for the isotope's tabulated quadrupole moment Q (Stone, IAEA, INDC(NDS)-0833, 2021). A site's number counts its element's sites in the structure's order.", "Spin–orbit coupling is left out, which can move the gradients at and beside Ir. In our tests it moved some heavy elements' by next to nothing, and Bi's in Bi₂Se₃ by over half.", "We haven't compared a gradient at Fr1 and Fr2 with measurement, so the known error doesn't cover it.", "The gradients are those of the magnetic state, whose order, uneven filling of the orbitals or slight distortion can give a site a gradient or an asymmetry that the structure's symmetry forbids. Where it makes a site's atoms differ, the largest is given. An NQR line leaves out the hyperfine field of that order, which would split it.", "The gradient at Ir depends on how its open d shell is filled, which spin–orbit coupling, left out here, can change. In our tests on four salts of Fe with nearly degenerate d orbitals, the splittings were mostly 1.6 to 3 times too large.", "The remaining notes are on the crystal's structure and ground state.", "Nearly all the compounds of Fr from which the hull is built are copies of like elements' compounds, so a missing competing phase is likelier than usual.", "With spin–orbit coupling a gap in r²SCAN is usually too narrow, so it needn't be nearer the real one than the gap without.", "The magnetic orders were compared without spin–orbit coupling, which is strong on Ir, and can change which is lowest.", "r²SCAN can choose the wrong magnetic order, or give one to a crystal that really has none."], "caution": "Some of these results are doubtful; see the notes after them.", "structure": {"cell": {"a": 11.338, "b": 10.931, "c": 6.597, "beta": 106.28}, "sites": [["Fr", "4e", 0, 0.0929, 0.25], ["Fr", "8f", 0.1562, 0.4108, 0.473], ["Li", "4e", 0, 0.7671, 0.25], ["Ir", "4c", 0.25, 0.25, 0], ["O", "8f", 0.096, 0.3174, 0.0115], ["O", "8f", 0.1585, 0.1481, 0.7724]], "relaxed_in": "r²SCAN", "starting_structure": "a guess, made by putting other elements into another crystal's structure, with its cell estimated from like compounds, by learned potentials and a fit to DFT's volumes"}, "values": {"sites": {"Fr1": {"Vzz_1e21_V_per_m2": -16.5, "asymmetry": 0.85}, "Fr2": {"Vzz_1e21_V_per_m2": 21.7, "asymmetry": 0.42}, "Li": {"Vzz_1e21_V_per_m2": -0.176, "asymmetry": 0.04, "isotope": "7Li", "quadrupole_coupling_size_MHz": 0.17, "highest_NQR_line_MHz": 0.085}, "Ir": {"Vzz_1e21_V_per_m2": 51.0, "asymmetry": 0.14, "Vzz_axis": "at 90° to its shortest bond (to O)", "isotope": "191Ir", "quadrupole_coupling_size_MHz": 1007, "highest_NQR_line_MHz": 505}, "O1": {"Vzz_1e21_V_per_m2": -6.35, "asymmetry": 0.17, "isotope": "17O", "quadrupole_coupling_size_MHz": 3.93, "highest_NQR_line_MHz": 1.17}, "O2": {"Vzz_1e21_V_per_m2": -6.68, "asymmetry": 0.19, "isotope": "17O", "quadrupole_coupling_size_MHz": 4.14, "highest_NQR_line_MHz": 1.23}}}, "ground_state": {"method": "r²SCAN", "program": "dft", "energy_above_hull_meV_per_atom": 0, "magnetic_order": "antiferromagnetic"}, "notes_on_the_results": {"notes": ["Among the atoms of Ir, Vzz lies along 2 different directions.", "By Löwdin's projections in the DFT code, Ir's d orbitals hold 7.00 electrons, and dxy + dx²−y² − (dxz + dyz)/2 − dz² is −0.78, with z along the axis of Vzz. These counts move charge from anions to cations, so they compare only between sites with like neighbours, and to about 0.03 electron. A positive imbalance makes Vzz more positive, but uneven p orbitals, which aren't counted, often outweigh it.", "The gradient at Ir is less sure than the known error says.", "Where the asymmetry is near 1, Vzz's sign and axis say little.", "The remaining notes are on the crystal's structure and ground state.", "Without a U, the gap in r²SCAN of a compound with moments on an open d shell can be several times too narrow."]}, "run_times": {"this_property": ["r²SCAN single point with electric field gradients (18 atoms, 96 k-points, spin-polarised): 5.9 min on 4 vCPUs (Intel Xeon).", "r²SCAN single point (18 atoms, 96 k-points, spin-polarised): 64 s on 16 vCPUs (Intel Xeon).", "Together these used 41 vCPU-minutes."]}}